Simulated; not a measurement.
{"formula": "RbMgTiBr6", "space_group": "C2/c", "property": "magnetic ordering temperature, exchange couplings and magnons", "method": {"name": "r²SCAN+U+rVV10 (U = 1.4 eV on Ti) fit to collinear orders' energies, with a classical Monte Carlo", "program": "The DFT code and UppASD 6.0.2", "known_error": "On oxides and fluorides with a U it was mostly too low, and came within a quarter of the measured ordering temperature for 7 of 9 in our first test but only 1 of 11 in a second, where it gave 0.1 to 2 times the measured one, and it was far too high for a ferromagnetic iodide."}, "notes": ["These values belong to the calculated collinear order, which may well not be the real one, and another order would have others.", "The couplings are from the energies of collinear orders, with the relaxed crystal held. 13 runs were made, in cells of up to 36 atoms. The k-meshes have 8 to 16 points.", "The model leaves out anisotropy, which can hold a collinear order against a small gain.", "The Curie–Weiss temperature is much rougher than an ordering temperature, and can have the wrong sign where couplings compete.", "A coupling's neighbours are the number of such pairs that an atom of its first site has, on average.", "With the same couplings, quantum spins S would have mean-field and Curie–Weiss temperatures (S + 1)/S times as large as these classical ones.", "With a U the couplings and magnons may still be too strong. Classical spins order too low, which can hide that in the temperature.", "The remaining notes are on the crystal's structure and ground state.", "The crystal's structure is within 0.1 Å of space group P-31c.", "In our tests on five chlorides and bromides, the gap in r²SCAN with a U was up to 1.5 eV too narrow.", "r²SCAN+U+rVV10 can choose the wrong magnetic order, or give one to a crystal that really has none.", "A U can give moments to a compound with one d electron that really has none, as it does the metal SrVO₃, and VO₂, whose ions really pair.", "With a U, an order of the d orbitals can distort a crystal far more than it really does."], "caution": "Some of these results are doubtful; see the notes after them.", "structure": {"cell": {"a": 6.815, "b": 11.763, "c": 15.011, "beta": 90.28}, "sites": [["Rb", "4a", 0, 0, 0], ["Mg", "4e", 0, 0.3299, 0.25], ["Ti", "4e", 0, 0.6664, 0.25], ["Br", "8f", 0.132, 0.4979, 0.8494], ["Br", "8f", 0.1786, 0.1866, 0.8498], ["Br", "8f", 0.1908, 0.1833, 0.3517]], "relaxed_in": "r²SCAN+U+rVV10 (U = 1.4 eV on Ti)", "starting_structure": "a calculated one from the Alexandria database"}, "values": {"curie_temperature_K": null, "mean_field_temperature_K": null, "curie_weiss_temperature_K": 0.036, "model_keeps_the_order": false, "magnon_bandwidth_meV": null, "mean_spins_with_what_they_induce_μB": {"Ti": 1.0}, "chief_couplings": [{"pair": "Ti–Ti", "distance_Å": 6.8, "neighbours": 4, "J_meV": 0.06}, {"pair": "Ti–Ti", "distance_Å": 6.81, "neighbours": 2, "J_meV": -0.12}, {"pair": "Ti–Ti", "distance_Å": 8.46, "neighbours": 2, "J_meV": 0.01}, {"pair": "Ti–Ti", "distance_Å": 8.46, "neighbours": 2, "J_meV": 0.0}, {"pair": "Ti–Ti", "distance_Å": 8.49, "neighbours": 2, "J_meV": -0.01}]}, "ground_state": {"method": "r²SCAN+U+rVV10", "program": "dft", "energy_above_hull_meV_per_atom": 33, "magnetic_order": "ferromagnetic", "kind_of_order_is_decided_in_this_method": false}, "notes_on_the_results": {"notes": ["They are fitted to E = −Σ J e·e over pairs of unit vectors, so a positive J favours parallel spins. There are 5 couplings, out to 8.5 Å, which take in those of longer bonds. The fit misses the energies by 0.00 meV per spin, where those energies span 0.38 meV per spin. One of the orders lies 0.13 meV per spin below the calculated order.", "All of one atom's couplings add up to: Ti +0.01 meV.", "Cooled in UppASD, the model ends in a spiral with a period of about 15 Å, 0.14 meV per spin below this order. That gain is 96.8% of the cooled state's energy. In that state the Ti–Ti pairs at 6.80 Å that are parallel in this order have a mean cosine of +0.22, and the Ti–Ti pairs at 6.81 Å that are parallel in this order have a mean cosine of −0.90.", "In a classical Monte Carlo (UppASD) the cooled state orders at 0.46 K, against 1.1 K in mean field. Since that state isn't the collinear order that was calculated, neither of its temperatures is given as a value.", "The remaining notes are on the crystal's structure and ground state.", "The crystal's relaxation began in space group P-31c with 18 atoms in the primitive cell, and didn't keep that symmetry.", "The magnetic order is undecided, since the lowest states are too close to rank with confidence."]}, "run_times": {"this_property": ["r²SCAN+U+rVV10 single point, 13 runs (spin-polarised): from 11 s to 59 s (both of those: 36 atoms, 12 k-points) on 16 vCPUs, summing to 7.0 min.", "UppASD, classical Heisenberg Monte Carlo temperature scan with the model's ground state (2 spins and 12 couplings per cell, supercells of some thousands of spins): 42 s on 16 vCPUs (AMD EPYC).", "Together these used 2.1 vCPU-hours."]}}